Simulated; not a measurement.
{"formula": "Mg2IrZn", "space_group": "Cmcm", "property": "Mössbauer parameters", "of": {"nucleus": "193Ir"}, "method": {"name": "r²SCAN", "program": "dft", "known_error": "These runs use's own PAW data, which differ from the ground state's."}, "notes": ["Spin–orbit coupling is left out, which can move the gradients at and beside Ir. In our tests it moved some heavy elements' by next to nothing, and Bi's in Bi₂Se₃ by over half."], "structure": {"cell": {"a": 8.045, "b": 6.786, "c": 4.847}, "sites": [["Mg", "8g", 0.1816, 0.3462, 0.25], ["Ir", "4c", 0, 0.6794, 0.25], ["Zn", "4a", 0, 0, 0]], "relaxed_in": "r²SCAN", "starting_structure": "a guess, made by putting other elements into another crystal's structure, and relaxing or resizing it with learned potentials"}, "values": {"sites": {"Ir": {"isomer_shift_mm_per_s": 0.18, "quadrupole_splitting_mm_per_s": -1.58, "Vzz_1e21_V_per_m2": -9.55, "asymmetry": 0.68, "Vzz_axis": "along b"}}}, "ground_state": {"method": "r²SCAN", "program": "dft", "energy_above_hull_meV_per_atom": 0, "magnetic_order": "none"}, "notes_on_the_results": {"notes": ["The parameters are for atoms at rest. Velocities are for the γ ray of 73 keV. The splitting has the sign of eQVzz, for the ground level's tabulated quadrupole moment Q of +751 mb (Stone, IAEA, INDC(NDS)-0833, 2021).", "By Löwdin's projections in the DFT code, Ir's d orbitals hold 8.74 electrons, and dxy + dx²−y² − (dxz + dyz)/2 − dz² is +0.12, with z along the axis of Vzz. These counts move charge from anions to cations, so they compare only between sites with like neighbours, and to about 0.03 electron. A positive imbalance makes Vzz more positive, but uneven p orbitals, which aren't counted, often outweigh it.", "The isomer shift is against Ir metal, from the density at the nucleus by a straight line that is fitted to the measured shifts of 7 sites. So few sites make the known error itself unsure, and five of them are complex ions, which we calculated in salts of our own choice."]}, "run_times": {"this_property": ["r²SCAN single point with electric field gradients (8 atoms, 3,042 k-points): 1.9 min on 4 vCPUs (Intel Xeon).", "r²SCAN single point with electric field gradients on a coarser k-mesh as a check (8 atoms, 1,408 k-points): 46 s on 4 vCPUs (Intel Xeon).", "r²SCAN single point (8 atoms, 600 k-points): 32 s on 4 vCPUs (AMD EPYC).", "Together these used 13 vCPU-minutes."]}}